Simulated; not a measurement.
{"formula": "AgScO2", "space_group": "R-3m", "property": "point defect", "of": {"defect": "interstitial O"}, "method": {"name": "r²SCAN supercell at one k-point, searched from several starting structures in PBEsol, corrected for its size, and set against HSE06's band edges", "program": "VASP 6.6.1, with our DFT code for the band edges and the permittivity, and pydefect 0.10.1 for the correction", "known_error": "This sort of defect wasn't checked systematically, but donors' levels deeper than 0.1 eV were 0.4 eV from measured ones on average, and anion vacancies' 0.6 eV; formation energies were 0.5 eV off for Schottky and Frenkel pairs, nearly all in halides, and a like calculation of neutral oxygen vacancies was 0.8 eV off."}, "notes": ["Charges from +2 to −2 were calculated, in a supercell of 64 atoms whose images lie 9.7 Å apart. There, at one mean-value k-point, away from Γ, VASP relaxed 18 defect structures with PBEsol, and then, with r²SCAN, the best at each charge that the defect held. A relaxation stops, often at its first step in the second functional, once it is predicted to gain under 4 meV more in the first or 8 meV in the second, and that gain is counted. One that runs out of steps may have up to 50 meV left. The size correction (after Kumagai and Oba) uses a static permittivity of 8.4 to 14.1 by axis.", "The remaining notes are on the crystal's structure and ground state.", "r²SCAN puts Cu's and Ag's filled d levels too high, so such a compound's gap is typically 0.8 to 1.5 eV too narrow, and can close."], "caution": "Some of these results are doubtful; see the notes after them.", "structure": {"cell": {"a": 3.204, "c": 18.604}, "sites": [["Ag", "3a", 0, 0, 0], ["Sc", "3b", 0, 0, 0.5], ["O", "6c", 0, 0, 0.1116]], "relaxed_in": "r²SCAN", "starting_structure": "a calculated one from the Materials Project"}, "values": {"host_band_gap_eV": 3.51, "stable_charges": null, "transition_levels": [{"charges": "+1/0", "above_valence_band_eV": null, "below_conduction_band_eV": null}, {"charges": "0/-1", "above_valence_band_eV": null, "below_conduction_band_eV": null}, {"charges": "-1/-2", "above_valence_band_eV": 2.44, "below_conduction_band_eV": 1.07}], "formation_energy_with_fermi_level_at_valence_band_top_eV": {"+1": null, "0": null, "-1": 3.67, "-2": 6.12}, "formation_energy_with_fermi_level_in_mid_gap_eV": 1.92, "growth_for_these_energies": {"chemical_potentials_from_elements_at_0_K_eV": {"O": -0.7}, "in_equilibrium_with": ["elemental Ag", "solid Sc₂O₃ from the Materials Project"]}, "unpaired_electrons": {"+1": 1, "0": 2, "-1": 1, "-2": 0}}, "ground_state": {"method": "r²SCAN", "program": "our DFT code", "energy_above_hull_meV_per_atom": 0, "magnetic_order": "none"}, "notes_on_the_results": {"notes": ["Aligned by the mean electrostatic potential, HSE06's valence-band top lies 0.61 eV below r²SCAN's, and its conduction-band bottom 0.39 eV above r²SCAN's, whose gap is 2.51 eV with the supercell's settings. Unless it is said below, a deep level stays put while those edges move, so its depth changes by that edge's shift.", "It isn't clear whether one of its orbitals shifts with a band edge from r²SCAN to HSE06, which leaves its level (+2/+1) unsettled.", "At a charge of −2, it has 1 Sc at 1.97 Å and 3 Ag at 2.22 Å. At a charge of −1, with one unpaired electron and 43% of the atoms' spin on one O, it has 1 Sc at 2.13 Å, 3 Ag at 2.15 to 2.35 Å and 2 O at 2.52 Å. At a charge of 0, with two unpaired electrons and 35% of the atoms' spin on one O, it has 3 Ag at 2.15 Å, 1 Sc at 2.28 Å and 3 O at 2.59 Å. At a charge of +1, with one unpaired electron and 61% of the atoms' spin on one O and one Ag, it has 3 Ag at 2.06 to 2.19 Å and 1 Sc at 2.47 Å. At a charge of +2, it has 3 Ag at 2.06 Å and 1 Sc at 2.71 Å.", "By these energies the crystal can't form from O₂ at 1000 K and 1 bar (−1.10 eV for O), so the growth that needs the least of that gas is taken, whether or not it is the best. From its element at 0 K, whatever else that would form, it costs 0.70 eV less.", "The following capture's numbers are only for information, and aren't settled, since the energy of one of its two charges isn't. At a charge of 0 the defect can capture an electron from the conduction-band bottom, which frees 1.85 eV. The atoms then move, and give 0.43 eV to phonons, so the emission peaks at 1.43 eV. Of that relaxation, 0.17 eV is the correction for the cell's size, mostly for the ions' polarisation beyond it. The motion and its forces are only those within the cell. By the forces that set off that motion, the phonons' mean energy is 51 meV, and so the Huang–Rhys factor is 8.4. That makes the band 0.35 eV wide at half its height in the cold, and 0.40 eV at 300 K. The two states' parabolas cross 1.2 eV up, which is the classical barrier to capture without light. Any error in HSE06's gap passes into these energies. The atoms' path between the two charges isn't known, so the phonons' energy, the Huang–Rhys factor and the barrier can't be trusted. In our tests in GaN, this method's emission peaks were 0.15 to 0.9 eV too low.", "This method gives each carrier all of its band edge's move from r²SCAN to HSE06, or none of it, though a carrier may really take a part. Carriers that several atoms near the defect share are given none, which may leave the calculated state too low at a charge of +2, +1 and 0. So the energy at a charge of +2, +1 or 0 turns on that, and isn't settled. That leaves the list of stable charges and the levels (+2/+1), (+1/0) and (0/−1) unsettled.", "The energy at a charge of +2 turns on whether one of its orbitals shifts with a band edge from r²SCAN to HSE06, so neither that nor its levels are settled. Whether a charge more positive than +1 is stable isn't known, since that turns on an energy that this method can't give.", "These numbers aren't settled, and are only for information. The charges that came out stable are +2, +1, 0, −1 and −2. With the Fermi level at the valence-band top, the formation energy came out at 0.94 eV at a charge of +2, 1.26 eV at +1 and 2.01 eV at 0. Counted from the valence-band top, the runs put the level (+2/+1) at 0.33 eV, the level (+1/0) at 0.75 eV and the level (0/−1) at 1.66 eV.", "With the Fermi level less than 0.45 eV below the conduction-band bottom its energy is below zero, so it would form until it had pushed the Fermi level back.", "Each charge's spin was chosen at a k-point that splits degenerate levels, and in PBEsol unless another came close there, so a higher one may be the true one. Only its likeliest places were calculated, so a lower one may have been missed. Only the nearest neighbours are listed, so longer bonds may be left out. HSE06 often makes so wide a gap too narrow, by a few tenths of an eV or, in the widest, by over 2 eV, so levels may lie further from one edge or both than is given, and one just inside the true gap may be missed. The edges' error also passes into the formation energies of charged states, and of those with a shallow or localised carrier."]}, "run_times": {"this_property": ["Our DFT code, r²SCAN single point (4 atoms, 196 k-points): 5 s on 4 vCPUs (AMD EPYC).", "Our DFT code, HSE06 single point with band energies, 2 runs (4 atoms, 196 k-points): 13 s (bands at 1 k-point) and 21 s (bands at 2 k-points) on 16 vCPUs (AMD EPYC).", "Our DFT code, r²SCAN single point with band energies (4 atoms, 432 k-points, bands at 4 k-points): 6 s on 4 vCPUs (AMD EPYC).", "Our DFT code, r²SCAN DFPT Γ-point phonons, permittivity and Born charges with their ground state (4 atoms, 196 k-points, further k-points of its own for the field's response): 20 s on 4 vCPUs (AMD EPYC).", "pydefect, finite-size charge corrections, 27 runs: 2 to 9 s each on 4 vCPUs, summing to 92 s.", "Its runs, timed or not, include those on the perfect crystal, and any on an element, but not those behind its hull of competing phases."]}}